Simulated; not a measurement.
{"formula": "ScHf2Co", "space_group": "Cmcm", "property": "magnetic ordering temperature, exchange couplings and magnons", "method": {"name": "r²SCAN linear response, with a classical Monte Carlo", "program": "The DFT code and UppASD 6.0.2"}, "notes": ["The spins are turned slightly, with all the electrons free to relax, and the energy is mapped on E = −Σ J e·e over pairs of unit vectors, so a positive J favours parallel spins.", "The response is on a k-mesh of 750 points, with 92 empty bands and a smearing of 0.1 eV.", "The model leaves out anisotropy, which can hold a collinear order against a small gain.", "The Curie–Weiss temperature is much rougher than an ordering temperature, and can have the wrong sign where couplings compete.", "A coupling's neighbours are the number of such pairs that an atom of its first site has, on average.", "The values leave out spin–orbit coupling.", "The remaining notes are on the crystal's structure and ground state.", "r²SCAN puts the magnetic metals Cr, Fe and Co too low in energy beside many of their compounds, so one that has been made can seem unstable, most of all where that element is among its competing phases."], "caution": "Some of these results are doubtful; see the notes after them.", "structure": {"cell": {"a": 4.321, "b": 10.669, "c": 6.797}, "sites": [["Sc", "4c", 0, 0.0485, 0.25], ["Hf", "8f", 0, 0.3512, 0.0363], ["Co", "4c", 0, 0.7992, 0.25]], "relaxed_in": "r²SCAN", "starting_structure": "a calculated one from the Alexandria database"}, "values": {"curie_temperature_K": null, "mean_field_temperature_K": null, "curie_weiss_temperature_K": 20, "model_keeps_the_order": false, "magnon_bandwidth_meV": null, "mean_spins_with_what_they_induce_μB": {"Sc": 0.32, "Co": 0.04}, "chief_couplings": [{"pair": "Sc–Co", "distance_Å": 2.66, "neighbours": 1, "J_meV": 0.25}, {"pair": "Sc–Co", "distance_Å": 3.44, "neighbours": 2, "J_meV": -0.14}, {"pair": "Sc–Co", "distance_Å": 3.77, "neighbours": 2, "J_meV": 0.3}, {"pair": "Sc–Sc", "distance_Å": 3.55, "neighbours": 2, "J_meV": 3.03}, {"pair": "Sc–Sc", "distance_Å": 4.32, "neighbours": 2, "J_meV": 0.41}, {"pair": "Sc–Sc", "distance_Å": 5.59, "neighbours": 4, "J_meV": 0.75}, {"pair": "Sc–Sc", "distance_Å": 5.76, "neighbours": 4, "J_meV": -0.34}, {"pair": "Sc–Sc", "distance_Å": 5.89, "neighbours": 4, "J_meV": -0.37}, {"pair": "Sc–Sc", "distance_Å": 6.8, "neighbours": 2, "J_meV": -0.32}, {"pair": "Co–Co", "distance_Å": 4.16, "neighbours": 4, "J_meV": -0.05}]}, "ground_state": {"method": "r²SCAN", "program": "dft", "energy_above_hull_meV_per_atom": 124, "magnetic_order": "ferromagnetic", "kind_of_order_is_decided_in_this_method": false}, "notes_on_the_results": {"notes": ["No d or f shell in it has a moment of over 0.25 μB, so the model takes the atoms with the largest moments for its spins. Such moments needn't act as rigid spins, so its temperatures may be far off.", "In this calculation it is a metal.", "All of one atom's couplings add up to: Sc +5.96, Co +0.72 meV. The model fades them out between 7 and 14 Å, and each sum is of the faded ones, though the chief couplings are given whole. Couplings that aren't listed change these sums markedly.", "Cooled in UppASD, the model ends in another collinear order, 2.7 meV per spin below this order. That gain is 62.2% of the cooled state's energy. In that state the Sc–Sc pairs at 5.76 Å that are parallel in this order have a mean cosine of −1.00, and the Sc–Sc pairs at 5.89 Å that are parallel in this order have a mean cosine of −1.00.", "In a classical Monte Carlo (UppASD) the cooled state orders at 41 K, against 53 K in mean field. Since that state isn't the collinear order that was calculated, neither of its temperatures is given as a value. Couplings from small turns may not hold so far from the calculated order, so they suggest only that turning some spins would lower it. Moments this small change their size as they turn, which the model leaves out, so the temperatures may be wrong by a factor of two or more.", "The remaining notes are on the crystal's structure and ground state.", "The magnetic order is undecided, since the lowest states are too close to rank with confidence. DFT often gives a metal weak moments that the real one lacks, so this one's may not be real."]}, "run_times": {"this_property": ["r²SCAN single point (8 atoms, 120 k-points, spin-polarised, light settings): 22 s on 4 vCPUs (Intel Xeon).", "r²SCAN single point with exchange couplings (8 atoms, 750 k-points, spin-polarised): 48 min on 16 vCPUs (AMD EPYC).", "UppASD, classical Heisenberg Monte Carlo temperature scan with the model's ground state (4 spins and 602 couplings per cell, supercells of some thousands of spins): 34 s on 16 vCPUs (AMD EPYC).", "Together these used 13 vCPU-hours."]}}